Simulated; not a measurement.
{"formula": "Bi3SbS6", "space_group": "Cmc2_1", "property": "second-order optical susceptibility", "method": {"name": "r²SCAN perturbation theory to third order, for the electrons at low frequency with the ions held, on the structure from r²SCAN+rVV10", "program": "The DFT code, with our own scripts for the figures over directions", "known_error": "In our tests on CdTe, ZnGeP₂, GaAs and ZnO, whose gaps in r²SCAN are under 1.5 eV, the largest entries were 1.2, 1.2, 1.35 and 3.2 times those measured with infrared light (ZnO's by Zu et al., arXiv:2304.14532), and a smaller entry was far rougher."}, "notes": ["The response has local fields but no excitons, and keeps r²SCAN's own gap, which is about 1.4 eV on its k-mesh, though a mesh can miss the band edges.", "d is half of χ⁽²⁾, in Voigt's notation with x, y and z along a, b and c. Symmetry, and Kleinman's at low frequency, gives the entries that aren't listed, and all change sign in the inverted crystal.", "A powder's d is Kurtz and Perry's root mean square over orientations, which ignores phase matching. The largest d is a size, without its sign.", "A direction in square brackets is a lattice vector's.", "If spin–orbit coupling, which this response leaves out, makes the real gap narrower than r²SCAN's is without it, the electrons' response is probably larger.", "Where a cation has a lone pair, as Pb, Bi and Sn can, r²SCAN can greatly overstate the polar distortion, as it did in PbTiO₃ and Sn₂P₂S₆.", "The tests that give the known error had no compound of Bi.", "The remaining notes are on the crystal's structure and ground state.", "Without spin–orbit coupling, the gap in r²SCAN+rVV10 of a compound of Pb, Bi or Po can be far wider than the real one, as it is in PbTe and Bi₂Te₃.", "With spin–orbit coupling a gap in r²SCAN+rVV10 is usually too narrow, so it needn't be nearer the real one than the gap without."], "caution": "Some of these results are doubtful; see the notes after them.", "structure": {"cell": {"a": 10.913, "b": 13.848, "c": 6.943}, "sites": [["Bi", "4a", 0, 0.1066, 0], ["Bi", "8b", 0.1926, 0.39, 0.0268], ["Sb", "4a", 0, 0.3297, 0.5851], ["S", "4a", 0, 0.2652, 0.2098], ["S", "4a", 0, 0.476, 0.8389], ["S", "8b", 0.1613, 0.2376, 0.7574], ["S", "8b", 0.1724, 0.0297, 0.2379]], "relaxed_in": "r²SCAN+rVV10", "starting_structure": "a calculated one from the Alexandria database"}, "values": {"powder_d_pm_per_V": 41.4, "largest_d_with_pump_and_harmonic_polarised_alike_pm_per_V": 63.9, "light_polarised_for_that_d": "along [101]", "d_pm_per_V": {"d31": 60.1, "d33": -31.7, "d32": 20.9}, "refractive_indices_for_light_polarised": {"along a": 3.276, "along b": 3.42, "along c": 3.62}, "miller_ratio_pm_per_V": 0.032}, "ground_state": {"method": "r²SCAN+rVV10", "program": "dft", "energy_above_hull_meV_per_atom": 92, "magnetic_order": "none"}, "notes_on_the_results": {"notes": ["Miller's ratio is the powder's d over the cube of the mean linear susceptibility. The run bounds its own numerical error at 0.13 pm/V in an entry of d.", "A vibration at Γ is imaginary, at 39i cm⁻¹, so in r²SCAN+rVV10 the crystal would distort, unless zero-point motion or heat holds it. The values are for the structure as it stands.", "The remaining notes are on the crystal's structure and ground state.", "Another structure of this formula, one from Alexandria in space group P2_1/m, lies 60 meV per atom below the crystal."]}, "run_times": {"this_property": ["r²SCAN DFPT Raman tensors and χ⁽²⁾ with their ground state (20 atoms, 36 k-points, 80-point k-mesh for the density and further k-points of its own for the field's response): 10 min on 16 vCPUs (Intel Xeon)."]}}